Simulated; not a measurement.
{"material": "amorphous Sm₂O₃ on 4H-SiC", "family": "amorphous insulators on GaN and silicon carbide", "design": {"channel": "4H-SiC", "host": "Sm", "guest": null, "share": 0.4, "nitrogen": 0}, "what": "one cell of amorphous Sm₂O₃", "formula": "Sm38O57", "method": "Quenched from the melt with the learned potential PET-MAD, which also gave the vibrations, and relaxed with its cell in r²SCAN (our DFT code). The gap with vibrations is from one snapshot, so its difference from the gap at rest is noisy. A gap is at Γ. It passes over one filled level for every 20 anions, and up to as many empty ones that are spread over fewer than ten atoms. The optical permittivity is from r²SCAN in VASP.", "check_against_measurements": {"summary": "Barriers for holes were compared with 18 photoemission values from three groups, mostly of simple oxides on GaN. A change of insulator within one group's values was 0.63 eV off, against 1.03 eV for predicting no change, but among the metal oxides alone it was hardly better than predicting no change. Barriers for electrons failed the same check (1.6 eV off, no better than no change), and oxynitrides, the interface's own dipole and the other properties are unchecked.", "properties": {"barrier for holes": {"bar": "missed, with an error in a change of 0.63 eV, where 0.5 was allowed and predicting no change gives 1.03", "least_change_taken_as_resolved": "0.65 eV"}}, "failed": {"barrier for electrons": "an error in a change of 1.63 eV, against a bar of 0.50 and 1.60 for predicting no change"}}, "known_limit": "Against 12 measured cases on GaN and SiC, ten of this method's conduction edges were within about 0.8 eV, as often high as low. MgO's was about 3 eV too low, and that of an oxide of Al and Ti 1.5 eV too high. So a change in the barrier for electrons between insulators was no better than predicting none. Where our DFT code holds a lanthanide's 4f shell in the core, it uses pslibrary's PAW files with an added f projector. That projector was set by agreement with VASP, so a repeat in VASP isn't wholly independent.", "caveats": ["The learned potential treated Sm as Y. DFT has Sm with its 4f shell in the core, so the edges leave out any 4f levels.", "By our own rule, a cell is partly crystallised if its cations' strongest Bragg peak is over half a perfect crystal's. Glassy ones have 0.15 to 0.4 of it, and some lie between.", "The hybrid's gaps of these glasses can miss those of real films by about 2 eV either way. Silica's is 9.9 eV against a measured 8.9 (Afanas'ev and Stesmans, 2000), and MgO's barriers on GaN are 2.3 eV for holes and 0.1 for electrons, against a measured 1.2 and 2.8 (Supardan and colleagues, 2019)."], "quench_ps": 13.8, "partly_crystallised": false, "density_g_cm3": 6.892, "optical_permittivity_zz": 3.905, "gap_ev": {"r2scan": 3.677, "hse06": 4.646, "dielectric_dependent_pbe0": 5.431, "dielectric_dependent_pbe0_with_vibrations": 5.229}, "cations": {"Sm": {"anions_around": 5.974, "median_bond_angstrom": 2.35}}, "largest_force_left_ev_angstrom": 0.023, "structure_from_learned_potential": {"lattice_angstrom": [[11.392, 0.0, 0.0], [0.0, 11.392, 0.0], [0.0, 0.0, 11.392]], "sites_fractional": [["Sm", 0.7135, 0.9512, 0.2201], ["O", 0.203, 0.0775, 0.6189], ["Sm", 0.9152, 0.2114, 0.1182], ["Sm", 0.0517, 0.9995, 0.2855], ["O", 0.0569, 0.0708, 0.1076], ["Sm", 0.4658, 0.6743, 0.2746], ["Sm", 0.2493, 0.732, 0.8316], ["O", 0.3849, 0.5536, 0.4356], ["O", 0.5574, 0.7719, 0.5631], ["Sm", 0.3977, 0.4636, 0.0602], ["O", 0.8779, 0.1071, 0.9617], ["O", 0.4067, 0.1204, 0.0705], ["O", 0.9394, 0.3538, 0.9662], ["Sm", 0.5749, 0.1803, 0.6506], ["O", 0.1208, 0.5229, 0.405], ["Sm", 0.8408, 0.9515, 0.5751], ["O", 0.9452, 0.0635, 0.7227], ["Sm", 0.3068, 0.028, 0.7822], ["O", 0.093, 0.8474, 0.7954], ["O", 0.9121, 0.5741, 0.7083], ["O", 0.8924, 0.8582, 0.9496], ["Sm", 0.7258, 0.6757, 0.4685], ["O", 0.4637, 0.3725, 0.6556], ["Sm", 0.4642, 0.9373, 0.0372], ["Sm", 0.941, 0.725, 0.0987], ["Sm", 0.8705, 0.2287, 0.8155], ["O", 0.1842, 0.288, 0.4718], ["Sm", 0.5844, 0.48, 0.7743], ["O", 0.587, 0.8508, 0.9139], ["O", 0.3039, 0.5855, 0.2054], ["O", 0.7452, 0.3803, 0.7828], ["Sm", 0.0353, 0.0025, 0.9183], ["O", 0.2083, 0.594, 0.6796], ["O", 0.9158, 0.2887, 0.46], ["Sm", 0.3138, 0.4545, 0.7596], ["O", 0.8797, 0.5501, 0.4545], ["O", 0.4667, 0.3847, 0.8969], ["O", 0.6905, 0.6282, 0.8546], ["Sm", 0.2725, 0.4134, 0.3481], ["Sm", 0.5908, 0.7562, 0.7476], ["O", 0.248, 0.5053, 0.9365], ["O", 0.9736, 0.3273, 0.6901], ["Sm", 0.8261, 0.4208, 0.5973], ["O", 0.0697, 0.3199, 0.1779], ["O", 0.5693, 0.3261, 0.1199], ["Sm", 0.0856, 0.4684, 0.0414], ["O", 0.32, 0.88, 0.9262], ["O", 0.7574, 0.8593, 0.73], ["Sm", 0.9197, 0.7542, 0.7858], ["O", 0.3181, 0.3305, 0.1713], ["O", 0.6576, 0.5486, 0.602], ["O", 0.1688, 0.7525, 0.4809], ["Sm", 0.3557, 0.7119, 0.5512], ["O", 0.4516, 0.0656, 0.5603], ["O", 0.9552, 0.788, 0.595], ["O", 0.6242, 0.5663, 0.3448], ["O", 0.6377, 0.0457, 0.0507], ["Sm", 0.1208, 0.8983, 0.6007], ["O", 0.3029, 0.8452, 0.6823], ["Sm", 0.9723, 0.424, 0.3271], ["O", 0.7314, 0.8639, 0.4128], ["O", 0.4265, 0.2944, 0.3936], ["O", 0.81, 0.3304, 0.2444], ["O", 0.8611, 0.0751, 0.2595], ["Sm", 0.5505, 0.208, 0.9496], ["Sm", 0.0487, 0.6111, 0.5649], ["O", 0.0303, 0.5738, 0.1906], ["Sm", 0.1621, 0.6814, 0.2969], ["Sm", 0.3041, 0.1427, 0.4629], ["O", 0.5399, 0.8247, 0.1681], ["Sm", 0.8515, 0.5086, 0.8871], ["O", 0.4321, 0.6199, 0.7632], ["Sm", 0.7409, 0.9803, 0.8953], ["Sm", 0.2183, 0.1714, 0.1021], ["O", 0.7786, 0.788, 0.1606], ["O", 0.6888, 0.1493, 0.8119], ["Sm", 0.0452, 0.1957, 0.5765], ["O", 0.792, 0.5656, 0.0677], ["O", 0.238, 0.0863, 0.2875], ["O", 0.595, 0.0793, 0.3164], ["O", 0.006, 0.0168, 0.478], ["O", 0.5396, 0.5796, 0.11], ["O", 0.0031, 0.6229, 0.9393], ["Sm", 0.4766, 0.2043, 0.2289], ["O", 0.7016, 0.0736, 0.5443], ["O", 0.459, 0.126, 0.8082], ["O", 0.402, 0.8138, 0.3899], ["Sm", 0.5483, 0.9374, 0.4585], ["Sm", 0.5335, 0.4385, 0.487], ["Sm", 0.6859, 0.4645, 0.1858], ["O", 0.1874, 0.119, 0.9067], ["Sm", 0.7625, 0.1918, 0.3938], ["O", 0.0617, 0.8234, 0.2189], ["O", 0.6738, 0.311, 0.5188], ["Sm", 0.6558, 0.7104, 0.0377]]}, "structure_after_r2scan": {"lattice_angstrom": [[11.84, -0.421, 0.012], [-0.421, 11.574, -0.064], [0.012, -0.064, 11.665]], "sites_fractional": [["Sm", 0.7136, 0.9476, 0.2202], ["O", 0.1988, 0.0808, 0.6276], ["Sm", 0.9206, 0.2122, 0.1222], ["Sm", 0.047, 0.0021, 0.2895], ["O", 0.0491, 0.0693, 0.1081], ["Sm", 0.4759, 0.6663, 0.2774], ["Sm", 0.203, 0.7189, 0.8409], ["O", 0.392, 0.551, 0.4357], ["O", 0.5191, 0.7911, 0.5695], ["Sm", 0.4078, 0.4612, 0.0543], ["O", 0.8732, 0.1068, 0.9647], ["O", 0.4054, 0.1072, 0.0712], ["O", 0.9527, 0.3576, 0.971], ["Sm", 0.5719, 0.1808, 0.6509], ["O", 0.1337, 0.5304, 0.4055], ["Sm", 0.8297, 0.9631, 0.5675], ["O", 0.9386, 0.0661, 0.7283], ["Sm", 0.3001, 0.0141, 0.7884], ["O", 0.0639, 0.8441, 0.7921], ["O", 0.9228, 0.5776, 0.7107], ["O", 0.8641, 0.8474, 0.9516], ["Sm", 0.7552, 0.6804, 0.4611], ["O", 0.4741, 0.3628, 0.6561], ["Sm", 0.4598, 0.9208, 0.0378], ["Sm", 0.9508, 0.7251, 0.1064], ["Sm", 0.872, 0.2323, 0.819], ["O", 0.192, 0.296, 0.4848], ["Sm", 0.5977, 0.477, 0.7766], ["O", 0.5786, 0.8394, 0.9124], ["O", 0.3107, 0.5774, 0.2016], ["O", 0.756, 0.3845, 0.7849], ["Sm", 0.0199, 0.0012, 0.9153], ["O", 0.2107, 0.5885, 0.6791], ["O", 0.9171, 0.2917, 0.464], ["Sm", 0.3206, 0.451, 0.7523], ["O", 0.8904, 0.5492, 0.4522], ["O", 0.474, 0.3775, 0.8945], ["O", 0.7097, 0.638, 0.8466], ["Sm", 0.2747, 0.4135, 0.3422], ["Sm", 0.5814, 0.7503, 0.7393], ["O", 0.2612, 0.5052, 0.9308], ["O", 0.9754, 0.3359, 0.6918], ["Sm", 0.8312, 0.421, 0.5975], ["O", 0.0792, 0.3242, 0.1859], ["O", 0.5716, 0.3265, 0.1214], ["Sm", 0.107, 0.4735, 0.0509], ["O", 0.3044, 0.8634, 0.9309], ["O", 0.7424, 0.8696, 0.7184], ["Sm", 0.882, 0.7556, 0.7711], ["O", 0.3247, 0.3253, 0.1648], ["O", 0.6692, 0.5683, 0.6006], ["O", 0.1565, 0.7606, 0.4854], ["Sm", 0.3401, 0.7107, 0.5552], ["O", 0.4457, 0.0678, 0.5517], ["O", 0.923, 0.7868, 0.5782], ["O", 0.6341, 0.5653, 0.3456], ["O", 0.6315, 0.0408, 0.0463], ["Sm", 0.1037, 0.9023, 0.6045], ["O", 0.2726, 0.8387, 0.6882], ["Sm", 0.9802, 0.4285, 0.3261], ["O", 0.7175, 0.8683, 0.4138], ["O", 0.4244, 0.2978, 0.3905], ["O", 0.8149, 0.334, 0.2421], ["O", 0.8622, 0.0796, 0.2663], ["Sm", 0.5505, 0.2016, 0.9514], ["Sm", 0.0531, 0.6106, 0.5642], ["O", 0.039, 0.5785, 0.1941], ["Sm", 0.185, 0.6979, 0.3004], ["Sm", 0.2996, 0.147, 0.4684], ["O", 0.5505, 0.8229, 0.1701], ["Sm", 0.8754, 0.5108, 0.8906], ["O", 0.4456, 0.5996, 0.7457], ["Sm", 0.7289, 0.9827, 0.8896], ["Sm", 0.2227, 0.1624, 0.0991], ["O", 0.7905, 0.7803, 0.1821], ["O", 0.6879, 0.1543, 0.8126], ["Sm", 0.047, 0.2038, 0.5796], ["O", 0.804, 0.5707, 0.0611], ["O", 0.2318, 0.0907, 0.2906], ["O", 0.5974, 0.0808, 0.3092], ["O", 0.0034, 0.0245, 0.482], ["O", 0.555, 0.5799, 0.1088], ["O", 0.0361, 0.6294, 0.9479], ["Sm", 0.4757, 0.201, 0.231], ["O", 0.6901, 0.0772, 0.54], ["O", 0.4641, 0.1042, 0.8097], ["O", 0.3737, 0.7954, 0.3712], ["Sm", 0.538, 0.9406, 0.4516], ["Sm", 0.537, 0.4448, 0.4893], ["Sm", 0.6952, 0.4687, 0.1862], ["O", 0.1851, 0.108, 0.9097], ["Sm", 0.7567, 0.1988, 0.3895], ["O", 0.0726, 0.8266, 0.2257], ["O", 0.6747, 0.3179, 0.5181], ["Sm", 0.6753, 0.7166, 0.0328]]}, "run_times": ["r²SCAN and HSE06 on the channel's crystal in our DFT code (8 atoms): 8 s on 16 vCPUs (Intel Xeon).", "melt, quench and vibrations of the glass with PET-MAD, 6 runs (95 atoms): 1,280 to 1,773 s each on 4 vCPUs (AMD EPYC).", "r²SCAN relaxation of the glass in our DFT code, 6 runs (95 atoms): 160 to 521 s each on 16 vCPUs (AMD EPYC, Intel Xeon).", "levels of the glass in our DFT code, once with HSE06 and twice with dielectric-dependent PBE0, 6 runs (95 atoms): 225 to 435 s each on 16 vCPUs (AMD EPYC, Intel Xeon).", "melt and quench of the insulator on the channel with PET-MAD, 10 runs (270 atoms): 891 to 1,647 s each on 16 vCPUs (AMD EPYC, Intel Xeon).", "r²SCAN relaxation of the stack in our DFT code, 10 runs (366 atoms): 288 to 755 s each on 16 vCPUs (AMD EPYC, Intel Xeon)."]}